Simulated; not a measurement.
{"subject": "Diffusion of P along the coincidence interface of Ru(0001) with Ta-terminated WC-type TaN(0001)", "series": ["Solutes and the host's own atoms diffusing along the coincidence interface of Ru(0001) with Ta-terminated WC-type TaN(0001), in which the moving element changes", "Diffusion of P along interfaces of Ru (hcp), in which the liner or cap changes"], "method": "Plane-wave PAW r²SCAN, at a cutoff of 510 eV, with no spin–orbit coupling, zero-point energy, tunnelling or entropy. The periodic cell has 187 sites and one defect, 10.8 Å from its images. Its size is fixed, as are the atoms at its second interface, 13.0 Å away through the Ru and 10.9 Å on the other side. The perfect crystal's cell has 96 sites, and meshes that are about as dense. A learned potential proposed the defect's forms and the hops between them, some of several atoms at once, from 4.5 Å into the Ru, where heights are negative, to 1.0 Å beyond the interface. The guest wasn't tried on the sites of the TaN or inside that, where it may lie lower. An optimiser of ours then relaxed on r²SCAN's forces the forms that might be lowest, and the forms and saddles of the lowest routes, aiming at 0.03 eV/Å, on 4 k-points and with a Gaussian smearing of 0.25 eV. Those runs had no spin. It passed by those of the host's hops that the potential, corrected by the case's DFT results, put about 0.3 eV or more under their route's top. Hops in which atoms pass from site to site in a ring round the cell were left out. Each relaxed hop was traced from end to end, in steps that move no atom by more than about 1 Å, so a short one may have no points but its ends and its top. No frequencies were calculated. Each energy is a single point on 25 k-points, with a search for lower electronic states, extrapolated from a smearing of 0.15 eV. There the program solves a few k-points and interpolates to the rest, and the search's trials take a coarser mesh. The other methods are such single points on r²SCAN's deciding structures, on 25 k-points, scaled to their own volume of Ru: PBEsol (480 eV, lengths × 0.9954) and RPBE (480 eV, lengths × 1.0116). Lengths, charges and moments are r²SCAN's. A route is a chain of hops that carries P on without end, at least partly along the named direction, and its migration barrier is its highest point over that defect's lowest form. A guest and its vacancy or extra atom travel together, within about half the cell's width, so routes on which they part are left out. Each activation energy counts from the lowest state in its own cell, so where the interface binds the mover it can have a higher one than the crystal and still carry more. An activation energy adds the cost of forming that defect from the lowest state of P in the same cell, with the host's atoms taken from or given to the perfect crystal.", "known_errors": "In random cases without a gap, a second search, twice as hard and on another potential, changed the easiest direction's value by 0.03 eV on average (2% of the mean value), and by over 0.1 eV in 4 of 32, and the other direction's by 0.02 eV on average (1% of the mean value), and by over 0.1 eV in 3 of 32. In tests, mostly of metals' grain boundaries, a new search in a cell of about twice the area changed the easiest direction's value by 0.15 eV on average (8% of the mean value), and by over 0.1 eV in 7 of 12, and the other direction's by 0.13 eV on average (6% of the mean value), and by over 0.1 eV in 3 of 11. One ordered boundary or interface at 0 K isn't a real one, which is more disordered and has many routes.", "lab_check": "This sort missed its lab check, of activation energies along wires' interfaces. Differences between liners or caps were off by 0.39 eV, or 128% of their measured size. Real liners and caps are often amorphous, and ours are crystals.", "clean_interface": {"method": "r²SCAN", "surface_cells_of_wire_and_partner": [16, 13], "angle_between_their_shortest_lattice_vectors_deg": 13.9, "wire_strain_percent": 0, "partner_principal_strains_percent": [2.2, 2.2], "wire_thickness_A": 13.0, "partner_thickness_A": 10.9, "wire_atoms_in_a_full_layer": 16, "wire_atoms_added_at_the_interface": 0, "wires_outer_layers": [{"atoms": 16, "spacing_from_the_partners_first_layer_A": 2.29}], "pairs_across_the_interface": {"Ru-N": {"shortest_A": 3.73}, "Ru-Ta": {"shortest_A": 2.5, "within_3.79_A": {"pairs_per_nm2": 53.3, "mean_A": 3.03}}}, "work_of_separation_J_m2": 5.61, "work_of_parting_one_layer_within_the_wire_J_m2": 4.87, "found_by": "learned potentials' searches over translations and the number of the wire's atoms, with the lowest forms relaxed in r²SCAN. The orientation and termination were chosen, and the interface was kept sharp."}, "doubts": ["Some of these results are doubtful; see the notes after them."], "in_the_perfect_crystal": [{"defect": "P on a site", "searched": {"PET-MAD": {"starts": 5, "forms": 1}, "r²SCAN": {"forms": 1}}, "forms": [{"form": "A", "P": {"neighbours_A": {"Ru": [2.63, 2.63, 2.63, 2.63, 2.63, 2.64, 2.71, 2.72, 2.72, 2.72, 2.73, 2.73]}, "next_atom_beyond_those_A": 3.78, "Voronoi_volume_A3": 13.5, "from_the_nearest_Ru_site_A": 0.01, "Bader_charge_e": -0.37}, "over_the_lowest_form_eV": {"r²SCAN": 0.0}}], "lowest_form_over_the_lowest_state_of_P_here_eV": {"r²SCAN": 0.0, "PBEsol": 0.0, "RPBE": 0.0}}, {"defect": "P in place of Ru, with one Ru vacancy", "searched": {"PET-MAD": {"starts": 40, "forms": 12, "paths": 40}, "r²SCAN": {"forms": 3, "paths": 2, "further_tops_looked_at": 1}}, "forms": [{"form": "A", "P": {"neighbours_A": {"Ru": [2.57, 2.57, 2.58, 2.58, 2.66, 2.69, 2.69, 2.72, 2.72, 2.81, 2.81]}, "next_atom_beyond_those_A": 3.72, "Voronoi_volume_A3": 14.6, "from_the_nearest_Ru_site_A": 0.11, "Bader_charge_e": -0.38}, "emptiest_Ru_site_before_it_was_emptied": {"neighbours_A": {"Ru": [2.64, 2.64, 2.64, 2.64, 2.64, 2.64, 2.7, 2.7, 2.7, 2.7, 2.7, 2.7]}, "next_atom_beyond_those_A": 3.78, "Voronoi_volume_A3": 13.5}, "nearest_atom_to_that_site_now_A": 2.54, "P_to_that_A": 2.54, "over_the_lowest_form_eV": {"r²SCAN": 0.0}}, {"form": "B", "P": {"neighbours_A": {"Ru": [2.31, 2.32, 2.32, 2.32]}, "next_atom_beyond_those_A": 3.02, "Voronoi_volume_A3": 16.4, "from_the_nearest_Ru_site_A": 1.31, "Bader_charge_e": -0.11}, "emptiest_Ru_site_before_it_was_emptied": {"neighbours_A": {"Ru": [2.64, 2.64, 2.64, 2.64, 2.64, 2.64, 2.7, 2.7, 2.7, 2.7, 2.7, 2.7]}, "next_atom_beyond_those_A": 3.78, "Voronoi_volume_A3": 13.5}, "nearest_atom_to_that_site_now_A": 1.33, "P_to_that_A": 1.33, "over_the_lowest_form_eV": {"r²SCAN": 0.08}}, {"form": "C", "P": {"neighbours_A": {"Ru": [2.57, 2.58, 2.59, 2.59, 2.59, 2.6, 2.69, 2.7, 2.75, 2.85, 2.86]}, "next_atom_beyond_those_A": 3.66, "Voronoi_volume_A3": 14.4, "from_the_nearest_Ru_site_A": 0.16, "Bader_charge_e": -0.39}, "emptiest_Ru_site_before_it_was_emptied": {"neighbours_A": {"Ru": [2.64, 2.64, 2.64, 2.64, 2.64, 2.64, 2.7, 2.7, 2.7, 2.7, 2.7, 2.7]}, "next_atom_beyond_those_A": 3.78, "Voronoi_volume_A3": 13.5}, "nearest_atom_to_that_site_now_A": 2.61, "P_to_that_A": 2.71, "over_the_lowest_form_eV": {"r²SCAN": 0.09}}], "lowest_form_over_the_lowest_state_of_P_here_eV": {"r²SCAN": 2.3, "PBEsol": 2.54, "RPBE": 2.17}, "main_hops": [{"hop": 1, "between_forms": ["A", "B"], "atoms_that_move_A": [["P", 1.21]], "P_at_the_top": {"neighbours_A": {"Ru": [2.34, 2.35, 2.35, 2.35]}, "next_atom_beyond_those_A": 2.86, "Voronoi_volume_A3": 16.2, "Bader_charge_e": -0.17}, "top_over_its_two_ends_eV": {"r²SCAN": [0.1, 0.02]}, "top_over_the_lowest_form_eV": {"r²SCAN": 0.1}}, {"hop": 2, "between_forms": ["A", "C"], "atoms_that_move_A": [["Ru", 2.57]], "Ru_at_the_top": {"neighbours_A": {"P": [2.25], "Ru": [2.42, 2.54, 2.72, 2.74, 2.82]}, "next_atom_beyond_those_A": 2.93, "Voronoi_volume_A3": 17.3, "Bader_charge_e": 0.05}, "top_over_its_two_ends_eV": {"r²SCAN": [1.32, 1.23]}, "top_over_the_lowest_form_eV": {"r²SCAN": 1.32}}], "lowest_route_in_any_direction": {"hops_in_a_repeat": 8, "repeat_A": 4.26, "highest_hop": 2, "migration_barrier_eV": {"r²SCAN": 1.32, "PBEsol": 1.42, "RPBE": 1.18}}}, {"defect": "P as an interstitial, or on a site beside an interstitial Ru atom", "searched": {"PET-MAD": {"starts": 87, "forms": 15, "paths": 246}, "r²SCAN": {"forms": 2, "paths": 1, "further_tops_looked_at": 11}}, "forms": [{"form": "A", "P": {"neighbours_A": {"Ru": [2.13, 2.13, 2.13, 2.13, 2.13, 2.13]}, "next_atom_beyond_those_A": 3.34, "Voronoi_volume_A3": 9.7, "from_the_nearest_Ru_site_A": 1.89, "Bader_charge_e": 0.13}, "over_the_lowest_form_eV": {"r²SCAN": 0.0}}], "lowest_form_over_the_lowest_state_of_P_here_eV": {"r²SCAN": 3.06, "PBEsol": 3.37, "RPBE": 2.77}, "main_hops": [{"hop": 1, "between_forms": ["A", "A"], "atoms_that_move_A": [["P", 2.71]], "P_at_the_top": {"neighbours_A": {"Ru": [2.04, 2.07, 2.07, 2.17]}, "next_atom_beyond_those_A": 2.85, "Voronoi_volume_A3": 11.5, "Bader_charge_e": 0.52}}], "lowest_route_in_any_direction": {"hops_in_a_repeat": 1, "repeat_A": 2.7, "highest_hop": 1}}], "at_the_interface": [{"defect": "P on a site", "searched": {"PET-MAD": {"starts": 28, "forms": 12}, "r²SCAN": {"forms": 1}}, "forms": [{"form": "A", "P": {"height_A": -1.55, "neighbours_A": {"Ru": [2.37, 2.39, 2.42, 2.49, 2.53, 2.56, 2.81, 2.82, 2.85], "Ta": [2.53]}, "next_atom_beyond_those_A": 3.54, "Voronoi_volume_A3": 12.8, "from_the_nearest_Ru_site_A": 0.37, "Bader_charge_e": -0.5}, "over_the_lowest_form_eV": {"r²SCAN": 0.0}}], "lowest_form_over_the_lowest_state_of_P_here_eV": {"r²SCAN": 0.0, "PBEsol": 0.0, "RPBE": 0.0}}, {"defect": "P in place of Ru, with one Ru vacancy", "searched": {"PET-MAD": {"starts": 292, "forms": 279, "paths": 318}, "r²SCAN": {"forms": 16, "paths": 7, "further_tops_looked_at": 10}}, "forms": [{"form": "A", "P": {"height_A": -1.52, "neighbours_A": {"Ru": [2.35, 2.36, 2.42, 2.44, 2.47, 2.49, 2.75, 2.87], "Ta": [2.53]}, "next_atom_beyond_those_A": 3.53, "Voronoi_volume_A3": 12.7, "from_the_nearest_Ru_site_A": 0.41, "Bader_charge_e": -0.51}, "emptiest_Ru_site_before_it_was_emptied": {"height_A": -1.25, "neighbours_A": {"Ta": [2.5], "Ru": [2.56, 2.6, 2.63, 2.64, 2.64, 2.64, 2.71, 2.73, 2.79]}, "next_atom_beyond_those_A": 3.45, "Voronoi_volume_A3": 14.2}, "nearest_atom_to_that_site_now_A": 2.27, "P_to_that_A": 2.89, "over_the_lowest_form_eV": {"r²SCAN": 0.0}}, {"form": "B", "P": {"height_A": -1.13, "neighbours_A": {"Ru": [2.31, 2.34, 2.41, 2.41, 2.47, 2.63], "Ta": [2.76, 2.87]}, "next_atom_beyond_those_A": 2.91, "Voronoi_volume_A3": 12.9, "from_the_nearest_Ru_site_A": 0.41, "Bader_charge_e": -0.48}, "emptiest_Ru_site_before_it_was_emptied": {"height_A": -1.11, "neighbours_A": {"Ru": [2.63, 2.63, 2.65, 2.65, 2.65, 2.67, 2.69, 2.74, 2.85], "Ta": [2.74, 2.75, 3.14]}, "next_atom_beyond_those_A": 3.76, "Voronoi_volume_A3": 14.3}, "nearest_atom_to_that_site_now_A": 2.29, "P_to_that_A": 2.91, "host_atoms_well_off_their_sites": 1, "over_the_lowest_form_eV": {"r²SCAN": 1.72}}, {"form": "C", "P": {"height_A": -1.24, "neighbours_A": {"Ru": [2.36, 2.39, 2.41, 2.55, 2.58, 2.59, 2.67], "Ta": [2.75, 2.83]}, "next_atom_beyond_those_A": 3.17, "Voronoi_volume_A3": 13.5, "from_the_nearest_Ru_site_A": 0.13, "Bader_charge_e": -0.51}, "emptiest_Ru_site_before_it_was_emptied": {"height_A": -1.11, "neighbours_A": {"Ru": [2.63, 2.63, 2.65, 2.65, 2.65, 2.67, 2.69, 2.74, 2.85], "Ta": [2.74, 2.75, 3.14]}, "next_atom_beyond_those_A": 3.76, "Voronoi_volume_A3": 14.3}, "nearest_atom_to_that_site_now_A": 1.94, "P_to_that_A": 2.59, "over_the_lowest_form_eV": {"r²SCAN": 1.82}}], "lowest_form_over_the_lowest_state_of_P_here_eV": {"r²SCAN": 1.05, "PBEsol": 1.27, "RPBE": 1.02}, "main_hops": [{"hop": 1, "between_forms": ["B", "C"], "atoms_that_move_A": [["P", 2.87]], "P_at_the_top": {"height_A": -1.48, "neighbours_A": {"Ru": [2.22, 2.22, 2.29, 2.5, 2.62], "Ta": [2.64]}, "next_atom_beyond_those_A": 3.28, "Voronoi_volume_A3": 16.0, "Bader_charge_e": -0.31}, "top_over_its_two_ends_eV": {"r²SCAN": [0.66, 0.56]}, "top_over_the_lowest_form_eV": {"r²SCAN": 2.38}}, {"hop": 2, "between_forms": ["B", "C"], "atoms_that_move_A": [["Ru", 2.16]], "Ru_at_the_top": {"height_A": -1.13, "neighbours_A": {"P": [2.37], "Ta": [2.46], "Ru": [2.49, 2.52, 2.81, 2.83, 2.84]}, "next_atom_beyond_those_A": 3.26, "Voronoi_volume_A3": 16.9, "Bader_charge_e": -0.28}, "top_over_its_two_ends_eV": {"r²SCAN": [1.07, 0.98]}, "top_over_the_lowest_form_eV": {"r²SCAN": 2.79}}], "lowest_route_along_[2-1-10]": {"hops_in_a_repeat": 16, "repeat_A": {"[2-1-10]": 5.41, "[01-10]": 9.36}, "highest_hop": 2, "migration_barrier_eV": {"r²SCAN": 2.79, "PBEsol": 2.84, "RPBE": 2.57}}, "lowest_route_along_[01-10]": {"hops_in_a_repeat": 16, "repeat_A": {"[2-1-10]": 5.41, "[01-10]": 9.36}, "highest_hop": 2, "migration_barrier_eV": {"r²SCAN": 2.79, "PBEsol": 2.84, "RPBE": 2.57}}}, {"defect": "P as an interstitial, or on a site beside an interstitial Ru atom", "searched": {"PET-MAD": {"starts": 196, "forms": 59, "paths": 773}, "r²SCAN": {"forms": 8, "paths": 7, "further_tops_looked_at": 37}}, "forms": [{"form": "A", "P": {"height_A": -0.2, "neighbours_A": {"Ru": [2.14, 2.14, 2.14], "Ta": [2.4, 2.4, 2.4]}, "next_atom_beyond_those_A": 3.21, "Voronoi_volume_A3": 12.0, "from_the_nearest_Ru_site_A": 1.85, "Bader_charge_e": -0.69}, "over_the_lowest_form_eV": {"r²SCAN": 0.0}}, {"form": "B", "P": {"height_A": -0.27, "neighbours_A": {"Ru": [2.09, 2.15, 2.18], "Ta": [2.35, 2.44, 2.47]}, "next_atom_beyond_those_A": 3.06, "Voronoi_volume_A3": 11.9, "from_the_nearest_Ru_site_A": 1.38, "Bader_charge_e": -0.67}, "over_the_lowest_form_eV": {"r²SCAN": 0.94}}, {"form": "C", "P": {"height_A": -0.4, "neighbours_A": {"Ru": [2.08, 2.09, 2.18], "Ta": [2.36, 2.4, 2.54]}, "next_atom_beyond_those_A": 2.86, "Voronoi_volume_A3": 11.2, "from_the_nearest_Ru_site_A": 1.62, "Bader_charge_e": -0.51}, "over_the_lowest_form_eV": {"r²SCAN": 1.34}}], "lowest_form_over_the_lowest_state_of_P_here_eV": {"r²SCAN": 1.74, "PBEsol": 1.87, "RPBE": 1.51}, "main_hops": [{"hop": 1, "between_forms": ["B", "C"], "atoms_that_move_A": [["P", 2.07], ["Ru", 0.96]], "P_at_the_top": {"height_A": 0.06, "neighbours_A": {"Ru": [2.08, 2.24, 2.4], "Ta": [2.24, 2.3, 2.54]}, "next_atom_beyond_those_A": 2.93, "Voronoi_volume_A3": 11.8, "Bader_charge_e": -0.82}, "top_over_its_two_ends_eV": {"r²SCAN": [1.1, 0.7]}, "top_over_the_lowest_form_eV": {"r²SCAN": 2.03}}], "lowest_route_along_[2-1-10]": {"hops_in_a_repeat": 8, "repeat_A": {"[2-1-10]": 5.41, "[01-10]": 9.37}, "highest_hop": 1, "migration_barrier_eV": {"r²SCAN": 2.03, "PBEsol": 2.0, "RPBE": 1.87}}, "lowest_route_along_[01-10]": {"hops_in_a_repeat": 8, "repeat_A": {"[2-1-10]": 5.41, "[01-10]": 9.37}, "highest_hop": 1, "migration_barrier_eV": {"r²SCAN": 2.03, "PBEsol": 2.0, "RPBE": 1.87}}}], "result": {"in the perfect crystal": {"carried_in_r²SCAN_by": "P in place of Ru, with one Ru vacancy", "activation_energy_eV": {"r²SCAN": 3.62, "PBEsol": 3.96, "RPBE": 3.35}}, "along [2-1-10]": {"carried_in_r²SCAN_by": "P as an interstitial, or on a site beside an interstitial Ru atom", "activation_energy_eV": {"r²SCAN": 3.78, "PBEsol": 3.87, "RPBE": 3.38}}, "along [01-10]": {"carried_in_r²SCAN_by": "P as an interstitial, or on a site beside an interstitial Ru atom", "activation_energy_eV": {"r²SCAN": 3.78, "PBEsol": 3.87, "RPBE": 3.38}}, "segregation_energy_eV_negative_if_bound": {"r²SCAN": -1.52, "PBEsol": -1.42, "RPBE": -1.4}, "easiest_top_over_the_lowest_state_in_the_perfect_crystal_eV": {"r²SCAN": 2.26, "PBEsol": 2.45, "RPBE": 1.99}, "easiest_direction_less_the_perfect_crystal_eV": {"r²SCAN": 0.16, "PBEsol": -0.09, "RPBE": 0.03}, "agreement": "The methods disagree on the sign. In PBEsol the activation energy is lower along the interface. In r²SCAN the activation energy is higher along the interface. In RPBE the difference is within 0.05 eV of zero. They span 0.25 eV, or 156% of the largest.", "with_the_segregation_energy_counted": {"about": "That difference plus the segregation energy is the change in the activation energy of the flux of P, while it's dilute and in equilibrium with the perfect crystal. A strongly bound one soon fills its sites, and then gains less.", "easiest_direction_less_the_perfect_crystal_eV": {"r²SCAN": -1.36, "PBEsol": -1.51, "RPBE": -1.37}, "agreement": "The methods agree on the sign. In r²SCAN, PBEsol and RPBE that flux has a lower activation energy along the interface. They span 0.15 eV, or 10% of the largest."}, "log10_rates": {"about": "The common logarithm of (kT/h) exp(−E/kT), per second, with that activation energy as E. The prefactor is assumed, and entropies and correlation are left out, so it may be off by a few powers of ten.", "at_100_C": {"easiest direction": {"r²SCAN": -38.2, "PBEsol": -39.4, "RPBE": -32.8, "spread": 6.6}, "perfect crystal": {"r²SCAN": -36.0, "PBEsol": -40.6, "RPBE": -32.4, "spread": 8.2}}, "at_400_C": {"easiest direction": {"r²SCAN": -15.2, "PBEsol": -15.8, "RPBE": -12.2, "spread": 3.6}, "perfect crystal": {"r²SCAN": -14.0, "PBEsol": -16.5, "RPBE": -11.9, "spread": 4.6}}}}, "structures": {"of": "P as an interstitial, or on a site beside an interstitial Ru atom, at the interface, relaxed in r²SCAN", "cell_A": [[10.8172, 0.0, 0.0], [-5.4086, 9.368, 0.0], [-5.4086, 3.1227, 23.8692]], "interface_at_z_A": 11.93, "symbols": "N N N N N N N N N N N N N Ta Ta Ta Ta Ta Ta Ta Ta Ta Ta Ta Ta Ta Ru Ru Ru Ru Ru Ru Ru Ru Ru Ru Ru Ru Ru Ru Ru Ru Ta Ta Ta Ta Ta Ta Ta Ta Ta Ta Ta Ta Ta N N N N N N N N N N N N N Ta Ta Ta Ta Ta Ta Ta Ta Ta Ta Ta Ta Ta N N N N N N N N N N N N N Ta Ta Ta Ta Ta Ta Ta Ta Ta Ta Ta Ta Ta Ru Ru Ru Ru Ru Ru Ru Ru Ru Ru Ru Ru Ru Ru Ru Ru Ru Ru Ru Ru Ru Ru Ru Ru Ru Ru Ru Ru Ru Ru Ru Ru Ru Ru Ru Ru Ru Ru Ru Ru Ru Ru Ru Ru Ru Ru Ru Ru Ru Ru Ru Ru Ru Ru Ru Ru Ru Ru Ru Ru Ru Ru Ru Ru Ru Ru Ru Ru Ru Ru Ru Ru Ru Ru Ru Ru Ru Ru Ru Ru P", "lowest_form_A": [[-4.16, 4.31, 20.25], [-6.24, 6.51, 20.22], [3.75, 3.62, 20.25], [2.49, 8.67, 20.22], [1.67, 5.8, 20.26], [0.85, 2.87, 20.22], [0.4, 10.81, 20.25], [-0.45, 7.92, 20.26], [-1.23, 5.02, 20.26], [-7.48, 11.51, 20.22], [-2.53, 10.08, 20.22], [-3.35, 7.19, 20.22], [-5.41, 9.37, 20.2], [-2.44, 3.79, 21.71], [-4.62, 5.99, 21.71], [5.4, 3.12, 21.71], [-6.66, 8.22, 21.67], [3.34, 5.36, 21.71], [-2.89, 11.74, 21.71], [-8.73, 10.37, 21.71], [1.23, 7.56, 21.71], [0.52, 4.52, 21.71], [-5.78, 11.02, 21.67], [-0.91, 9.58, 21.71], [-1.76, 6.65, 21.71], [-3.8, 8.86, 21.67], [-4.06, 8.63, 0.07], [-0.05, 1.54, 0.07], [-1.35, 3.87, 0.1], [-2.65, 6.15, 0.1], [-1.39, 8.6, 0.1], [2.66, 1.69, 0.11], [1.4, 4.0, 0.1], [-0.0, 6.24, 0.09], [1.24, 8.59, 0.1], [5.3, 1.58, 0.25], [4.12, 3.98, 0.25], [2.72, 6.27, 0.1], [4.09, 8.56, 0.07], [8.02, 1.46, 0.11], [6.79, 3.8, 0.25], [5.54, 6.21, 0.11], [-2.46, 3.8, 13.08], [-4.66, 5.97, 13.09], [5.4, 3.12, 13.1], [-6.63, 8.21, 13.1], [3.34, 5.34, 13.09], [2.56, 2.35, 13.09], [2.09, 10.41, 13.09], [1.34, 7.65, 13.15], [0.55, 4.38, 13.15], [-5.8, 11.0, 13.1], [-0.89, 9.59, 13.09], [-1.89, 6.7, 13.15], [-3.8, 8.89, 13.1], [-4.16, 4.31, 14.55], [4.57, 6.51, 14.58], [3.75, 3.61, 14.55], [2.52, 8.69, 14.6], [1.68, 5.77, 14.56], [0.85, 2.83, 14.6], [0.4, 10.81, 14.55], [-0.44, 7.94, 14.56], [-1.26, 5.02, 14.56], [-2.06, 2.15, 14.58], [-2.52, 10.08, 14.58], [-3.39, 7.21, 14.6], [-5.41, 9.37, 14.6], [-2.5, 3.84, 15.97], [-4.59, 6.0, 15.98], [5.4, 3.12, 15.97], [-6.66, 8.17, 15.98], [3.33, 5.29, 15.97], [2.5, 2.4, 15.98], [2.07, 10.34, 15.98], [1.24, 7.45, 15.98], [0.42, 4.57, 15.97], [-5.82, 11.04, 15.98], [-0.84, 9.6, 15.97], [-1.67, 6.72, 15.97], [-3.75, 8.88, 15.98], [-4.16, 4.32, 17.4], [-6.25, 6.48, 17.4], [3.74, 3.61, 17.4], [2.48, 8.65, 17.4], [1.66, 5.77, 17.4], [0.84, 2.89, 17.41], [0.4, 10.81, 17.4], [-0.42, 7.92, 17.4], [-1.25, 5.04, 17.4], [-7.49, 11.53, 17.4], [-2.5, 10.09, 17.4], [-3.33, 7.2, 17.41], [-5.41, 9.37, 17.4], [-2.49, 3.84, 18.84], [-4.58, 6.0, 18.83], [5.4, 3.12, 18.84], [-6.66, 8.17, 18.82], [3.33, 5.29, 18.84], [-2.91, 11.78, 18.83], [-8.75, 10.33, 18.83], [1.24, 7.45, 18.84], [0.42, 4.57, 18.84], [-5.82, 11.05, 18.82], [-0.84, 9.6, 18.84], [-1.67, 6.72, 18.84], [-3.75, 8.88, 18.82], [-5.41, 9.37, 2.22], [-1.38, 2.3, 2.24], [-2.7, 4.66, 2.26], [-4.04, 7.05, 2.25], [-2.73, 9.41, 2.24], [1.32, 2.35, 2.25], [-0.01, 4.68, 2.21], [-1.36, 7.03, 2.21], [-0.03, 9.36, 2.26], [4.02, 2.37, 2.31], [2.71, 4.7, 2.26], [1.36, 7.03, 2.21], [2.71, 9.34, 2.25], [6.75, 2.3, 2.31], [5.45, 4.7, 2.31], [4.1, 7.02, 2.24], [4.06, 8.58, 4.35], [8.11, 1.54, 4.37], [6.76, 3.89, 4.39], [5.42, 6.26, 4.37], [-4.06, 8.6, 4.35], [-0.01, 1.56, 4.35], [-1.36, 3.89, 4.35], [-2.7, 6.25, 4.35], [-1.37, 8.59, 4.35], [2.68, 1.57, 4.37], [1.34, 3.9, 4.35], [-0.0, 6.24, 4.32], [1.35, 8.58, 4.35], [5.39, 1.56, 4.39], [4.06, 3.91, 4.39], [2.71, 6.25, 4.35], [2.72, 9.36, 6.52], [6.76, 2.34, 6.52], [5.4, 4.69, 6.52], [4.07, 7.02, 6.51], [-5.41, 9.37, 6.51], [-1.37, 2.33, 6.51], [-2.72, 4.69, 6.47], [-4.06, 7.04, 6.52], [-2.71, 9.39, 6.51], [1.33, 2.33, 6.52], [-0.02, 4.67, 6.47], [-1.36, 7.04, 6.47], [0.01, 9.37, 6.47], [4.05, 2.34, 6.52], [2.7, 4.67, 6.47], [1.37, 7.02, 6.47], [4.08, 8.57, 8.64], [8.11, 1.53, 8.65], [6.76, 3.91, 8.65], [5.43, 6.26, 8.65], [-4.06, 8.62, 8.64], [-0.03, 1.55, 8.64], [-1.43, 3.88, 8.56], [-2.73, 6.26, 8.56], [-1.33, 8.66, 8.56], [2.68, 1.57, 8.65], [1.35, 3.88, 8.56], [-0.0, 6.24, 8.53], [1.37, 8.6, 8.56], [5.42, 1.56, 8.65], [4.04, 3.89, 8.65], [2.76, 6.19, 8.56], [2.74, 9.27, 10.88], [6.72, 2.36, 10.8], [5.41, 4.65, 10.8], [4.1, 6.94, 10.81], [-5.41, 9.37, 10.8], [-1.45, 2.35, 10.81], [-2.77, 4.77, 10.78], [-3.99, 7.1, 10.88], [-2.65, 9.44, 10.81], [1.24, 2.36, 10.88], [-0.05, 4.48, 10.53], [-1.5, 7.17, 10.53], [0.1, 9.37, 10.78], [4.08, 2.36, 10.8], [2.66, 4.59, 10.78], [1.55, 7.08, 10.53], [-0.0, 6.24, 11.74]], "top_of_the_easiest_route_A": [[-4.16, 4.31, 20.25], [-6.24, 6.51, 20.22], [3.75, 3.62, 20.25], [2.49, 8.67, 20.22], [1.67, 5.8, 20.26], [0.85, 2.87, 20.22], [0.4, 10.81, 20.25], [-0.45, 7.92, 20.26], [-1.23, 5.02, 20.26], [-7.48, 11.51, 20.22], [-2.53, 10.08, 20.22], [-3.35, 7.19, 20.22], [-5.41, 9.37, 20.2], [-2.44, 3.79, 21.71], [-4.62, 5.99, 21.71], [5.4, 3.12, 21.71], [-6.66, 8.22, 21.67], [3.34, 5.36, 21.71], [-2.89, 11.74, 21.71], [-8.73, 10.37, 21.71], [1.23, 7.56, 21.71], [0.52, 4.52, 21.71], [-5.78, 11.02, 21.67], [-0.91, 9.58, 21.71], [-1.76, 6.65, 21.71], [-3.8, 8.86, 21.67], [-4.06, 8.63, 0.07], [-0.05, 1.54, 0.07], [-1.35, 3.87, 0.1], [-2.65, 6.15, 0.1], [-1.39, 8.6, 0.1], [2.66, 1.69, 0.11], [1.4, 4.0, 0.1], [-0.0, 6.24, 0.09], [1.24, 8.59, 0.1], [5.3, 1.58, 0.25], [4.12, 3.98, 0.25], [2.72, 6.27, 0.1], [4.09, 8.56, 0.07], [8.02, 1.46, 0.11], [6.79, 3.8, 0.25], [5.54, 6.21, 0.11], [-2.57, 3.77, 13.09], [-4.66, 5.97, 13.07], [5.19, 3.11, 13.12], [-6.72, 8.29, 13.09], [3.26, 5.71, 13.03], [2.34, 1.91, 13.21], [1.98, 10.36, 13.08], [1.09, 7.52, 13.06], [0.39, 4.42, 13.16], [-5.89, 10.97, 13.08], [-0.94, 9.47, 13.08], [-1.79, 6.57, 13.09], [-3.86, 8.69, 13.12], [-4.23, 4.26, 14.54], [4.54, 6.47, 14.58], [3.73, 3.48, 14.66], [2.42, 8.65, 14.56], [1.61, 5.76, 14.53], [0.79, 2.75, 14.6], [0.33, 10.76, 14.54], [-0.51, 7.85, 14.58], [-1.28, 4.96, 14.56], [-2.13, 2.11, 14.57], [-2.53, 9.92, 14.68], [-3.39, 7.12, 14.6], [-5.46, 9.3, 14.61], [-2.54, 3.79, 15.97], [-4.62, 5.95, 15.97], [5.37, 3.07, 15.98], [-6.71, 8.13, 15.97], [3.29, 5.23, 15.94], [2.47, 2.34, 16.0], [2.02, 10.29, 15.96], [1.2, 7.41, 15.96], [0.39, 4.51, 15.97], [-5.87, 11.0, 15.98], [-0.87, 9.54, 15.99], [-1.71, 6.66, 15.98], [-3.8, 8.81, 16.0], [-4.19, 4.29, 17.41], [-6.27, 6.45, 17.4], [3.72, 3.58, 17.41], [2.45, 8.62, 17.4], [1.64, 5.74, 17.39], [0.8, 2.86, 17.41], [0.38, 10.77, 17.41], [-0.45, 7.88, 17.41], [-1.27, 5.0, 17.4], [-7.52, 11.5, 17.4], [-2.52, 10.04, 17.42], [-3.36, 7.15, 17.41], [-5.44, 9.33, 17.4], [-2.51, 3.82, 18.84], [-4.59, 5.98, 18.83], [5.39, 3.1, 18.84], [-6.68, 8.15, 18.82], [3.31, 5.28, 18.83], [-2.93, 11.76, 18.84], [-8.76, 10.31, 18.83], [1.22, 7.43, 18.84], [0.41, 4.55, 18.84], [-5.84, 11.03, 18.82], [-0.86, 9.59, 18.84], [-1.68, 6.69, 18.84], [-3.76, 8.86, 18.83], [-5.39, 9.4, 2.23], [-1.36, 2.34, 2.24], [-2.67, 4.69, 2.26], [-4.01, 7.08, 2.25], [-2.7, 9.44, 2.24], [1.34, 2.38, 2.25], [0.02, 4.71, 2.22], [-1.34, 7.06, 2.21], [-0.0, 9.39, 2.26], [4.04, 2.4, 2.32], [2.73, 4.73, 2.26], [1.37, 7.06, 2.21], [2.73, 9.37, 2.25], [6.78, 2.32, 2.31], [5.47, 4.73, 2.31], [4.12, 7.05, 2.24], [4.1, 8.64, 4.35], [8.15, 1.6, 4.37], [6.82, 3.95, 4.39], [5.47, 6.31, 4.35], [-4.01, 8.65, 4.36], [0.02, 1.61, 4.36], [-1.31, 3.95, 4.36], [-2.66, 6.3, 4.35], [-1.32, 8.64, 4.35], [2.72, 1.62, 4.36], [1.38, 3.96, 4.35], [0.03, 6.3, 4.32], [1.39, 8.64, 4.34], [5.44, 1.61, 4.4], [4.1, 3.97, 4.38], [2.75, 6.31, 4.34], [2.77, 9.45, 6.51], [6.82, 2.42, 6.53], [5.5, 4.78, 6.5], [4.17, 7.12, 6.47], [-5.34, 9.45, 6.51], [-1.31, 2.43, 6.51], [-2.64, 4.77, 6.52], [-3.98, 7.11, 6.52], [-2.65, 9.46, 6.52], [1.39, 2.42, 6.5], [0.04, 4.77, 6.48], [-1.29, 7.13, 6.5], [0.06, 9.45, 6.51], [4.1, 2.4, 6.5], [2.76, 4.76, 6.48], [1.39, 7.12, 6.43], [4.16, 8.69, 8.62], [8.18, 1.65, 8.66], [6.85, 4.02, 8.66], [5.52, 6.34, 8.64], [-3.98, 8.7, 8.65], [0.04, 1.65, 8.62], [-1.27, 4.02, 8.63], [-2.6, 6.39, 8.62], [-1.27, 8.73, 8.64], [2.73, 1.66, 8.64], [1.37, 3.99, 8.56], [0.09, 6.36, 8.57], [1.45, 8.69, 8.6], [5.47, 1.67, 8.66], [4.21, 3.95, 8.52], [2.8, 6.46, 8.43], [2.8, 9.4, 10.82], [6.81, 2.48, 10.82], [5.51, 4.74, 10.86], [4.2, 7.12, 10.77], [-5.32, 9.46, 10.84], [-1.36, 2.49, 10.79], [-2.59, 4.85, 10.76], [-3.89, 7.17, 10.8], [-2.63, 9.52, 10.86], [1.29, 2.42, 10.75], [0.05, 4.89, 10.73], [-1.14, 7.22, 10.73], [0.19, 9.5, 10.76], [4.14, 2.42, 10.81], [2.96, 4.96, 10.33], [1.53, 7.09, 10.62], [2.55, 3.78, 12.0]]}, "notes_on_the_results": {"doubts": ["For P in place of Ru, with one Ru vacancy, at the interface: the host can rebuild around it into a structure that is 0.42 eV lower in r²SCAN, at the relaxations' settings. That was set aside, so its forms here are only metastable, and a route through rebuilt ones might have a lower top."]}, "run_times": ["search for forms and paths on the learned potential PET-MAD, 34 runs (95 to 188 atoms): 2 to 5,870 s each on 8 vCPUs (AMD EPYC, Intel Xeon).", "search for forms and paths on the learned potential PET-MAD, 2 runs (186 to 188 atoms): 7,043 to 11,284 s each on 16 vCPUs (AMD EPYC).", "force constants on the learned potential PET-MAD, from which DFT's optimiser starts, 18 runs (186 to 188 atoms): 51 to 362 s each on 8 vCPUs (AMD EPYC, Intel Xeon).", "r²SCAN relaxations of forms, paths and saddles in the DFT code, 31 runs (186 to 188 atoms): 19 to 221 s each on one H100.", "r²SCAN single point, with a search for lower electronic states, in the DFT code, 10 runs (186 to 188 atoms): 92 to 107 s each on one H100.", "PBEsol stresses of the perfect crystal, for its lattice, in the DFT code (2 atoms): 13 s on 16 vCPUs (AMD EPYC).", "PBEsol single point, with a search for lower electronic states, in the DFT code, 5 runs (186 to 188 atoms): 46 to 64 s each on one H100.", "RPBE stresses of the perfect crystal, for its lattice, in the DFT code (2 atoms): 13 s on 16 vCPUs (AMD EPYC).", "RPBE single point, with a search for lower electronic states, in the DFT code, 5 runs (186 to 188 atoms): 48 to 56 s each on one H100.", "r²SCAN single point, with a search for lower electronic states, in the DFT code (187 atoms): 1,473 s on 16 vCPUs (AMD EPYC).", "PBEsol single point, with a search for lower electronic states, in the DFT code (187 atoms): 732 s on 16 vCPUs (AMD EPYC).", "RPBE single point, with a search for lower electronic states, in the DFT code (187 atoms): 867 s on 16 vCPUs (AMD EPYC).", "r²SCAN relaxations of forms, paths and saddles in the DFT code, 13 runs (95 to 97 atoms): 150 to 1,717 s each on 8 vCPUs (AMD EPYC, Intel Xeon).", "r²SCAN single point, with a search for lower electronic states, in the DFT code, 9 runs (95 to 97 atoms): 584 to 1,173 s each on 8 vCPUs (AMD EPYC, AMD EPYC 9755, Intel Xeon).", "PBEsol single point, with a search for lower electronic states, in the DFT code, 6 runs (95 to 97 atoms): 355 to 743 s each on 8 vCPUs (AMD EPYC, AMD EPYC 9755, Intel Xeon).", "RPBE single point, with a search for lower electronic states, in the DFT code, 6 runs (95 to 97 atoms): 338 to 1,301 s each on 8 vCPUs (AMD EPYC, AMD EPYC 9755, Intel Xeon)."]}